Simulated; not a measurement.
{"formula": "SrFe12O19", "space_group": "P6_3/mmc", "property": "the optical frequencies, with the atoms that move in each", "method": {"name": "lattice dynamics at Γ, starting from the crystal as relaxed in PBE+D3", "program": "our DFT code", "run_in": "PBE+D3", "as_run": ["Our DFT code calculated the vibrations at Γ by perturbation theory in PBE+D3, for the relaxed crystal, in its magnetic order."], "in_general": "The harmonic frequencies at the zone centre of the primitive cell are calculated in the ground state's own method and magnetic order, for a metal or an insulator. They leave out the longitudinal shift, anharmonicity and the rest of the zone, so they can't show that a crystal is stable. Against 15 or more crystals' measurements, r²SCAN's and HSE06's highest frequency was typically 2 or 3% off, more if soft. Our DFT code gives the force constants, or VASP the forces on displaced atoms, from which our own scripts take them. The scripts impose the crystal's symmetry and the acoustic sum rule, and find the modes.", "caveats": ["The ground state's runs didn't search the filling of the open d or f shell, so a state of lower energy, perhaps with a gap, may have been missed."]}, "notes": ["Our DFT code calculated the vibrations at Γ by perturbation theory in PBE+D3, for the relaxed crystal, in its magnetic order."], "caution": "Some of these results are doubtful; see the notes after them.", "structure": {"cell": {"a": 5.818, "c": 22.909}, "sites": [["Sr", "2c", "1/3", "2/3", 0.25], ["Fe", "2a", 0, 0, 0], ["Fe", "2b", 0, 0, 0.25], ["Fe", "4f", "1/3", "2/3", 0.5261], ["Fe", "4f", "1/3", "2/3", 0.691], ["Fe", "12k", 0.1691, 0.3382, 0.1095], ["O", "4e", 0, 0, 0.155], ["O", "4f", "1/3", "2/3", 0.0556], ["O", "6h", 0.8162, 0.6324, 0.25], ["O", "12k", 0.1588, 0.3176, 0.5529], ["O", "12k", 0.4998, 0.9996, 0.1531]], "relaxed_in": "PBE+D3", "starting_structure": "a measured one from the Crystallography Open Database"}, "values": {"lowest_optical_vibration_at_Γ_in_cm⁻¹": 41, "highest_vibration_at_Γ_without_the_longitudinal_shift_in_cm⁻¹": 614}, "notes_on_the_results": {"notes": ["Optical vibrations at Γ in cm⁻¹, each with the element that has the largest share of its kinetic energy: 41 (×2, 69% Fe), 47 (×2, 50% Fe), 73 (×2, 85% Sr), 76 (×2, 71% Fe), 80 (×2, 66% Sr), 84 (67% Fe), 86 (79% Fe), 87 (56% Fe), 90 (57% O), 90 (57% O), 92 (70% Sr), 108 (×2, 76% Fe), 113 (47% Fe), 115 (95% Fe), 115 (95% Fe), 117 (×2, 83% Fe), 132 (66% Fe), 133 (53% Fe), 133 (53% Fe), 141 (×2, 59% Fe), 147 (×2, 67% Fe), 151 (×2, 88% Fe), 156 (×2, 85% Fe), 157 (×2, 90% Fe), 159 (×2, 90% Fe), 169 (×2, 91% Fe), 171 (×2, 92% Fe), 178 (75% Fe), 183 (89% Fe), 184 (91% Fe), 186 (×2, 76% Fe), 192 (×2, 73% Fe), 193 (×2, 56% Fe), 199 (84% Fe), 199 (×2, 66% O), 200 (79% Fe), 202 (79% Fe), 213 (×2, 60% Fe), 218 (×2, 53% Fe), 226 (×2, 79% O), 241 (×2, 64% Fe), 243 (71% Fe), 245 (100% O), 245 (100% O), 246 (×2, 74% O), 249 (×2, 87% O), 252 (×2, 93% O), 253 (×2, 94% O), 258 (×2, 55% O), 267 (69% O), 275 (81% Fe), 277 (×2, 71% Fe), 280 (100% O), 280 (100% O), 286 (59% Fe), 293 (65% O), 300 (×2, 70% Fe), 301 (64% Fe), 302 (×2, 50% O), 305 (57% Fe), 308 (69% Fe), 312 (83% Fe), 314 (×2, 50% O), 317 (76% O), 318 (64% Fe), 323 (×2, 83% Fe), 326 (×2, 85% O), 328 (×2, 88% O), 329 (81% Fe), 333 (×2, 94% O), 340 (×2, 89% O), 342 (×2, 63% Fe), 344 (×2, 65% Fe), 354 (×2, 85% O), 356 (×2, 90% O), 359 (×2, 86% O), 359 (70% O), 359 (×2, 86% O), 361 (×2, 86% O), 364 (×2, 87% O), 365 (71% O), 378 (55% O), 393 (64% O), 393 (66% O), 394 (95% O), 395 (95% O), 397 (×2, 90% O), 398 (96% O), 398 (96% O), 398 (×2, 92% O), 399 (58% O), 401 (×2, 86% O), 402 (×2, 87% O), 414 (81% O), 429 (79% O), 444 (92% O), 463 (87% O), 472 (91% O), 477 (×2, 90% O), 480 (×2, 96% O), 483 (×2, 89% O), 488 (×2, 96% O), 500 (×2, 90% O), 501 (88% O), 502 (×2, 92% O), 511 (87% O), 513 (88% O), 521 (87% O), 535 (×2, 85% O), 535 (×2, 87% O), 538 (×2, 87% O), 539 (×2, 87% O), 541 (×2, 93% O), 542 (×2, 93% O), 565 (×2, 87% O), 565 (×2, 87% O), 567 (91% O), 572 (92% O), 577 (94% O), 580 (95% O), 601 (97% O), 602 (96% O), 604 (97% O), 605 (96% O), 614 (96% O), 614 (97% O).", "Each element's frequency in cm⁻¹, if one of its atoms moved in every primitive cell, all in step, with the other atoms held, as a root mean square over sites and directions: Sr 94, Fe 255 and O 403. The root mean square of all the frequencies at Γ, with the three acoustic ones as zero, is 348 cm⁻¹."], "on_the_method": {"caveats": ["D3's coefficients change steeply with this crystal's size, which may have given it a false cell, energy, modulus or magnetic order."]}}, "run_times": {"this_calculation": ["Our DFT code, PBE+D3 DFPT Γ-point phonons with their ground state (64 atoms, 243 k-points, spin-polarised): 16 h on 32 vCPUs (AMD EPYC)."]}}